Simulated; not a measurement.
{"formula": "CoRhPt6", "space_group": "P4/mmm", "property": "magnetic ground state among collinear orders", "method": {"name": "r²SCAN", "program": "dft", "known_error": "On metals of V to Ni other than oxides and halides in our tests, it told rightly whether a magnet has a net moment or is an antiferromagnet in 82 of 96, made strong magnets' net moments 14% too large on average, and gave moments to 13 of 22 that have no magnetic order. Its competing phases and elements may have used any of our builds. Put on one zero, their energies agreed within 0.13 meV per atom in nine of ten, but about one magnetic run in fifty ended in another state."}, "notes": ["The moments are spins alone, and a site's is that within a sphere whose radius is about 0.4 of its atom's shortest bond.", "A label such as Pt1 counts that element's sites, in the structure's order.", "The values with spin–orbit coupling rest on a further run, with no atom moved and the spins started along c. All the others leave it out.", "Moments that are too large can reverse the polarisation's sign, as they do in iron.", "r²SCAN puts the magnetic metals Cr, Fe and Co too low in energy beside many of their compounds, so one that has been made can seem unstable, most of all where that element is among its competing phases.", "In our tests r²SCAN made most magnetic metals' net moments too large, a few by over half. A weak moment can be several times too large, and even a large one may not be real.", "The magnetic orders were compared without spin–orbit coupling, which is strong on Rh, and can change which is lowest."], "caution": "Some of these results are doubtful; see the notes after them.", "structure": {"cell": {"a": 3.894, "c": 7.78}, "sites": [["Co", "1a", 0, 0, 0], ["Rh", "1b", 0, 0, 0.5], ["Pt", "1c", 0.5, 0.5, 0], ["Pt", "1d", 0.5, 0.5, 0.5], ["Pt", "4i", 0, 0.5, 0.2456]], "relaxed_in": "r²SCAN", "starting_structure": "a calculated one from the Alexandria database"}, "values": {"magnetic_order": "ferromagnetic", "kind_of_order_is_decided_in_this_method": true, "net_moment_μB_per_formula_unit": 5.52, "magnetisation_T": 0.55, "site_moments_μB": {"Co": 2.29, "Rh": 0.97, "Pt1": 0.42, "Pt2": 0.37, "Pt3": 0.42}, "spin_polarisation_at_fermi_level_percent": -28, "with_spin_orbit": {"sizes_of_spin_moments_μB": {"Co": 2.27, "Rh": 0.63, "Pt": 0.32}, "net_spin_moment_μB_per_formula_unit": 4.63}, "without_it_on_the_same_k_points": {"sizes_of_spin_moments_μB": {"Co": 2.3, "Rh": 0.82, "Pt": {"from": 0.29, "to": 0.41}}, "net_spin_moment_μB_per_formula_unit": 5.15}, "list_of_orders": [{"order": "parallel spins", "energy_meV_per_magnetic_atom": 0}, {"order": "Co opposed to Rh (spins opposed in none of the Co–Co pairs at 3.89 Å, none of the Rh–Rh pairs at 3.89 Å and all of the Co–Rh pairs at 3.89 Å)", "energy_meV_per_magnetic_atom": 28}, {"order": "spins opposed in none of the Co–Co pairs at 3.89 Å, none of the Rh–Rh pairs at 3.89 Å and half of the Co–Rh pairs at 3.89 Å (0.8 μB on Rh)", "energy_meV_per_magnetic_atom": 35}, {"order": "spins opposed in all of the Co–Co pairs at 3.89 Å, all of the Rh–Rh pairs at 3.89 Å and none of the Co–Rh pairs at 3.89 Å", "energy_meV_per_magnetic_atom": 80}]}, "ground_state": {"method": "r²SCAN", "program": "dft", "energy_above_hull_meV_per_atom": 12}, "notes_on_the_results": {"notes": ["By their coarse meshes of k-points, the list's energies can be several meV off.", "The polarisation is averaged over about 0.1 eV, and is negative since it favours the minority spin.", "This is the lowest state found from 12 collinear starts. The list's distances and energies, per Co, are from rougher runs with fewer k-points, on the structure relaxed from parallel spins. With the two compared states relaxed and with the full k-points, the best other state lies 15.5 meV per Co higher. The list leaves out further states, from +64 up."]}}